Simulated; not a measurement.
{"film": "silicon-rich hydrogenated amorphous silicon nitride (SiN:H) with 13% H", "guest": "Fe", "charge": "0", "method": "Plane-wave PAW DFT in our DFT code, at Γ, in fixed periodic cells with one added atom of the guest. Many starts were proposed by a learned potential, and r²SCAN found every structure here, with a cutoff of 330 eV, coarse grids and a held total spin. Energies are single points at those structures, with a free spin and the program's search for lower electronic states, in r²SCAN, r²SCAN+rVV10 and PBEsol at 570 eV, and in HSE06 and DD-PBE0 at 510 eV. (The cutoffs are smooth, and the program's warnings quote their upper ends, 10% higher.) Another method may prefer another site, spin or path than r²SCAN's. DD-PBE0 is PBE0 with 1/ε∞ of exact exchange, here 0.25. A full shell with a wide gap was tested for a magnetic state only in r²SCAN. There is no spin–orbit coupling, and no thermal or zero-point term. A cell's highest filled and lowest empty Kohn–Sham levels are given where they lie at the guest, shifted for its images, which can put them outside the gap.", "cells": "The film is modelled by 5 periodic cells, with no surface, which were chosen from 12 for a low energy and a wide gap. Each was built from chosen groups, with no dangling bond, by Wooten, Winer and Weaire's bond switching on our own rough springs, at a chosen 2.6 g/cm³, so its chemistry is assumed, and a deposited film has more defects. The learned potential PET-MAD-S 1.6 then relaxed each, with or without a brief anneal, and kept whichever of 50 or more local disturbances lowered it, and r²SCAN+rVV10 relaxed it to zero stress. This record uses 2 of them.", "check_against_measurements": "This film and charge haven't been checked. In the method's main check, which it missed, singly charged ions' barriers in SiO₂ and As₂Se₃ were about a quarter too low. Six looser comparisons were from 56% too low to 31% too high, and four disputed or doubtful measurements were missed by factors of 2 to 9.", "known_errors": "Cells' barriers scatter by a median 21% of their mean. A missed chain leaves a barrier too high, and a missed site too low. Searched twice as hard from another seed, 11 barriers under 2.8 eV moved by a mean of 7% (37% at worst). Higher ones are usually too high: 11 moved by a mean of 12% (39% at worst), mostly downwards. The RPA, at r²SCAN's structures, differed from 113 full shells' barriers by a mean of 4%, and VASP's r²SCAN from 14 barriers by 1%. In cells four times as large, 9 barriers at charge +1 moved by a mean of 1.4%, and 3 other saddles weren't found again. Real films have rarer and deeper traps, and other defects, than a few small cells do.", "film_alone": {"atoms_in_a_cell": {"Si": 52, "N": 56, "H": 16}, "density_g_per_cm3": 2.63, "r²SCAN_permittivity_at_Γ_as_a_median_of_three_cells": {"static": 7.06, "optical": 4.07}, "gap_at_Γ_eV": {"r²SCAN": 2.62, "r²SCAN+rVV10": 2.59, "PBEsol": 2.21, "HSE06": 3.29, "DD-PBE0": 4.03}, "flaws_summed_over_these_cells": {"Si with 3 bonds": 2}}, "definitions": "A cell's barrier is the highest top on the lowest chain of hops found that takes the guest from its lowest site to a site at least 10 Å away, and counts from the lowest site. The search, in r²SCAN, pulled the guest from the low sites in many directions, ran elastic bands between some of them, converged the saddles that mattered, and relaxed to both sides of each. The other methods were run only at the first site and r²SCAN's one or two highest tops, so they can miss their own highest. It's that atom's own barrier, with no field and no other defect. The charge is the whole cell's, and the barrier has no correction for its images. The film's strain energy is that of its atoms as they stand, with the guest taken away, over the untouched film. Its lasting change compares the last site with the first, each emptied and relaxed. Two of the film's atoms count as bonded up to 0.33 Å over their covalent radii's sum, unless both are Si, Ge, B or P and they share two or more N, O or C neighbours. A bond is listed as broken or made only if their distance also changes by over 0.5 Å, and a metal's contacts with metals, Si or Ge aren't listed.", "this_charge's_mean_energy_over_the_stablest_at_mid-gap_eV": {"r²SCAN": 0.0, "HSE06": 0.0}, "mean_barrier_eV": {"r²SCAN": 3.08, "r²SCAN+rVV10": 3.06, "PBEsol": 2.99, "HSE06": 3.0, "DD-PBE0": 3.02}, "methods_spread_percent_of_r²SCAN's": 3, "methods_agree_on_the_cells'_order": true, "rates": {"about": "log₁₀ of the rate a second of such a move, from each method's mean barrier, with an assumed prefactor of 10¹³ a second, no field, and the film and the charge unchanged. An error of 0.2 eV is 1.5 powers of ten at 400 °C.", "100 °C": {"r²SCAN": -28.6, "r²SCAN+rVV10": -28.3, "PBEsol": -27.4, "HSE06": -27.5, "DD-PBE0": -27.8, "r²SCAN's_slowest_and_fastest_cells": [-38.1, -19.2]}, "400 °C": {"r²SCAN": -10.1, "r²SCAN+rVV10": -9.9, "PBEsol": -9.4, "HSE06": -9.5, "DD-PBE0": -9.6, "r²SCAN's_slowest_and_fastest_cells": [-15.3, -4.9]}}, "by_cell": {"cell 1": {"search": "8 paths that a learned potential proposed, 235 pulls (35 of them drawing together atoms of the film that had lost a bond) and 15 bands met 181 sites and 44 converged saddles, in 13,468 force calls, of which the last 4,107 gained little or nothing.", "barrier_eV": {"r²SCAN": 2.38, "r²SCAN+rVV10": 2.36, "PBEsol": 2.23, "HSE06": 2.43, "DD-PBE0": 2.45}, "r²SCAN": {"lowest_site": {"film's_bonds_changed": {"broken": {"Si–N": 2}, "made": {"Si–N": 1}}, "neighbours_Å": "H 1.92, N 1.96, N 2.32, Si 2.33", "cell's_moment_μB": 4.0, "guest's_Hirshfeld_moment_μB": 3.41, "lowest_empty_level": {"over_the_film's_valence_edge_eV": 1.48, "share_on_the_guest": 0.72}, "film's_strain_energy_eV": 2.59, "atoms_within_3.6_Å_of_the_guest_xyz": "H 1.75 -0.15 -0.79; N -0.67 -0.77 -1.67; N 0.55 -2.25 0.08; Si -1.83 -0.04 1.44; H 0.90 1.89 1.07; Si 2.02 -1.64 -0.66; Si -0.90 -2.35 -1.01; H 2.43 1.62 -1.20; Si -3.15 0.83 -0.24; Si -0.64 -0.19 -3.26; Si 0.70 -3.12 1.55; N -2.43 -2.59 -0.12"}, "highest_top": {"distance_from_the_lowest_site_Å": 5.4, "film's_bonds_changed_since_then": {"broken": {"Si–N": 1}, "made": {"Si–N": 2}}, "neighbours_Å": "H 1.71, H 2.04", "cell's_moment_μB": 4.0, "guest's_Hirshfeld_moment_μB": 3.51, "highest_filled_level": {"over_the_film's_valence_edge_eV": 1.57, "share_on_the_guest": 0.44}, "film's_strain_energy_eV": 0.37, "atoms_within_3.6_Å_of_the_guest_xyz": "H -1.48 0.29 -0.80; H 0.10 0.70 1.91; H -0.09 2.25 0.20; Si -1.33 1.83 -0.55; H 1.39 1.95 -1.24; H -2.68 -0.58 0.90; N -1.05 -2.26 -1.51; H 1.21 0.45 -2.62; N -2.85 -1.52 0.55; Si 0.32 2.00 2.65; H -2.46 0.73 2.31; Si -2.68 -1.86 -1.15; N 3.38 0.67 0.72; N -1.30 2.61 -2.04; Si -0.47 -3.52 -0.43; N 1.23 -3.35 -0.50"}, "hops": [{"top_eV": 1.98, "top_is": "the highest point of a pull or a band, as no saddle converged", "neighbours_at_the_top_Å": "H 1.72, H 1.73, H 1.80, N 2.17", "next_site_eV": 1.53, "neighbours_there_Å": "H 1.75, H 1.76, H 1.82, N 2.16, N 2.54", "guest_moves_Å": 2.7, "film's_largest_move_Å": 3.7, "lesser_sites_passed": 7}, {"top_eV": 2.03, "neighbours_at_the_top_Å": "H 1.73, H 1.74, N 2.52", "next_site_eV": 1.66, "neighbours_there_Å": "H 1.76, H 1.81, N 2.16, N 2.21", "guest_moves_Å": 2.7, "film's_largest_move_Å": 1.8, "lesser_sites_passed": 1}, {"top_eV": 2.38, "neighbours_at_the_top_Å": "H 1.71, H 2.04", "next_site_eV": 1.48, "neighbours_there_Å": "H 1.67, H 1.75, H 1.95, N 2.04", "guest_moves_Å": 4.3, "film's_largest_move_Å": 2.0, "lesser_sites_passed": 3}, {"top_eV": 1.42, "neighbours_at_the_top_Å": "H 1.70, H 1.87, N 2.06, H 2.13", "next_site_eV": 1.38, "neighbours_there_Å": "H 1.62, N 2.08, H 2.08, Si 2.39", "guest_moves_Å": 1.0, "film's_largest_move_Å": 2.3}, {"top_eV": 2.23, "neighbours_at_the_top_Å": "H 2.05, Si 2.44", "next_site_eV": 1.34, "neighbours_there_Å": "N 1.93, H 1.99, Si 2.31, N 2.42", "guest_moves_Å": 2.8, "film's_largest_move_Å": 2.3, "lesser_sites_passed": 2}, {"top_eV": 2.31, "neighbours_at_the_top_Å": "H 1.59, N 1.88", "next_site_eV": 1.91, "neighbours_there_Å": "H 1.55, N 1.92, N 2.18", "guest_moves_Å": 1.8, "film's_largest_move_Å": 1.0}], "film's_bonds_changed_at_the_end": {"broken": {"Si–N": 2}, "made": {"Si–N": 2}}, "lasting_change_in_the_film_eV": -1.54}}, "cell 2": {"search": "9 paths that a learned potential proposed, 784 pulls (305 of them drawing together atoms of the film that had lost a bond) and 30 bands met 370 sites and 73 converged saddles, in 34,970 force calls, of which the last 3,603 gained little or nothing.", "barrier_eV": {"r²SCAN": 3.78, "r²SCAN+rVV10": 3.75, "PBEsol": 3.75, "HSE06": 3.57, "DD-PBE0": 3.6}, "r²SCAN": {"lowest_site": {"film's_bonds_changed": {"broken": {"Si–Si": 2, "Si–N": 1, "Si–H": 2}, "made": {"Si–H": 2}}, "neighbours_Å": "H 1.62, N 2.08, Si 2.12, Si 2.14, Si 2.35, Si 2.36", "cell's_moment_μB": 0, "highest_filled_level": {"over_the_film's_valence_edge_eV": 0.17, "share_on_the_guest": 0.39}, "lowest_empty_level": {"over_the_film's_valence_edge_eV": 1.92, "share_on_the_guest": 0.25}, "film's_strain_energy_eV": 4.17, "atoms_within_3.6_Å_of_the_guest_xyz": "H -0.82 1.39 0.11; N 1.52 1.00 -1.01; Si -0.55 -1.25 1.63; Si -1.73 -0.68 -1.07; Si -0.10 1.44 1.63; Si 1.81 -1.13 0.97; Si 0.45 -1.86 -1.38; N 0.70 -2.38 1.63; N -1.33 -2.29 -1.55; Si 2.16 2.21 0.00; Si 1.44 0.58 -2.68; N 1.27 2.43 1.54; H 2.37 -0.29 2.07; N 0.97 -1.11 -2.87; N -1.21 -1.10 3.21"}, "highest_top": {"distance_from_the_lowest_site_Å": 6.1, "film's_bonds_changed_since_then": {"broken": {"Si–H": 3}, "made": {"Si–Si": 1, "Si–N": 1, "Si–H": 3}}, "neighbours_Å": "H 1.48, H 1.48, N 2.01, H 2.06, Si 2.21, Si 2.33", "cell's_moment_μB": 0.0, "guest's_Hirshfeld_moment_μB": 0.03, "highest_filled_level": {"over_the_film's_valence_edge_eV": 0.17, "share_on_the_guest": 0.61}, "film's_strain_energy_eV": 6.34, "atoms_within_3.6_Å_of_the_guest_xyz": "H 0.42 1.13 -0.86; H 1.25 0.63 0.48; N -1.05 -1.62 0.56; H -1.73 0.11 -1.11; Si 0.73 -2.02 0.52; Si 1.80 -0.83 -1.22; H -1.31 -2.02 -0.34; N -0.09 1.18 2.27; Si 1.39 0.12 2.21; H 0.93 -1.53 2.08; H -0.30 2.98 0.32; N 2.46 -1.77 0.14; N 2.82 0.53 -1.35; Si 0.15 2.81 1.70; Si -3.22 0.05 -0.81; Si -2.49 -1.65 1.47"}, "hops": [{"top_eV": 2.64, "neighbours_at_the_top_Å": "H 1.66, H 1.86, N 2.08, Si 2.13, Si 2.23, Si 2.34, Si 2.86", "next_site_eV": 1.25, "neighbours_there_Å": "H 1.57, H 1.60, Si 2.08, Si 2.11, Si 2.17, N 2.27, Si 2.36", "guest_moves_Å": 0.8, "film's_largest_move_Å": 2.8, "lesser_sites_passed": 4}, {"top_eV": 2.71, "neighbours_at_the_top_Å": "H 1.53, H 1.58, H 1.61, Si 2.06, Si 2.08, Si 2.10, Si 2.28", "next_site_eV": 0.06, "neighbours_there_Å": "H 1.55, H 1.59, N 2.06, Si 2.17, Si 2.33, Si 2.46", "guest_moves_Å": 0.9, "film's_largest_move_Å": 3.3, "lesser_sites_passed": 2}, {"top_eV": 2.74, "neighbours_at_the_top_Å": "H 1.80, N 1.96, H 1.99, N 2.08, H 2.18, Si 2.48", "next_site_eV": 1.82, "neighbours_there_Å": "H 1.47, H 1.57, H 1.80, N 2.02, N 2.11, N 2.37", "guest_moves_Å": 4.5, "film's_largest_move_Å": 1.6, "lesser_sites_passed": 4}, {"top_eV": 3.78, "neighbours_at_the_top_Å": "H 1.48, H 1.48, N 2.01, H 2.06, Si 2.21, Si 2.33", "next_site_eV": 2.49, "neighbours_there_Å": "H 1.51, H 1.67, N 2.05, N 2.07, Si 2.16, Si 2.25", "guest_moves_Å": 2.9, "film's_largest_move_Å": 2.8, "lesser_sites_passed": 6}, {"top_eV": 3.71, "neighbours_at_the_top_Å": "H 1.48, H 1.53, N 1.95, N 2.00, Si 2.12", "next_site_eV": 1.83, "neighbours_there_Å": "H 1.50, H 1.60, N 2.04, N 2.10, Si 2.14, Si 2.27", "guest_moves_Å": 3.0, "film's_largest_move_Å": 2.9, "lesser_sites_passed": 5}, {"top_eV": 2.26, "neighbours_at_the_top_Å": "H 1.78, Si 2.02, N 2.12, Si 2.29, N 2.31", "next_site_eV": 2.22, "neighbours_there_Å": "H 1.72, Si 2.02, N 2.20, N 2.26, Si 2.35", "guest_moves_Å": 1.9, "film's_largest_move_Å": 1.4, "lesser_sites_passed": 2}], "film's_bonds_changed_at_the_end": {"broken": {"Si–H": 2, "Si–N": 1}, "made": {"Si–Si": 2, "Si–N": 1, "Si–H": 2}}, "lasting_change_in_the_film_eV": -1.13}}}, "doubts": ["Some of these results are doubtful; see the notes after them."], "notes_on_the_results": {"doubts": ["At the highest top in cell 1, the program questions the state or energy in HSE06 and DD-PBE0 (changed_orbitals)."]}, "run_times": ["further relaxations at one charge, in r²SCAN at the searches' cutoff, in our DFT code, 2 runs (125 atoms): 119 to 251 s each on one H100.", "a stretch of the search for hops, in r²SCAN at the searches' cutoff, in our DFT code, 6 runs (125 atoms): 543 to 2,511 s each on one H100.", "searches for saddles and their ends with a learned potential, and not DFT, 4 runs (125 atoms): 338 to 738 s each on one shared H100.", "saddles from proposed paths, in r²SCAN at the searches' cutoff, in our DFT code, 2 runs (125 atoms): 322 to 577 s each on one H100.", "bands that could complete a lower chain, in r²SCAN at the searches' cutoff, in our DFT code, 2 runs (125 atoms): 110 to 146 s each on one H100.", "single points in r²SCAN, with the search for lower states, in our DFT code, 8 runs (124 to 125 atoms): 40 to 1,209 s each on 8 vCPUs (AMD EPYC 9755).", "single points in r²SCAN, then r²SCAN+rVV10, then PBEsol, with the search for lower states, in our DFT code, 6 runs (125 atoms): 192 to 746 s each on 8 vCPUs (AMD EPYC 9755).", "single points in HSE06, then DD-PBE0, with the search for lower states, in our DFT code, 6 runs (125 atoms): 38 to 68 s each on one H100.", "relaxations of the film with the guest taken out, in r²SCAN at the searches' cutoff, in our DFT code, 2 runs (124 atoms): 195 to 255 s each on 4 vCPUs (AMD EPYC 9755)."]}